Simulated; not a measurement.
{"formula": "LiCl2F8", "space_group": "C2/c", "property": "relaxed structure and formation energy", "method": {"name": "r²SCAN+rVV10", "program": "dft", "known_error": "On crystals of molecules or chains in our tests, it missed measured formation enthalpies by 0.07 eV per atom and volumes by 3% on average; but in 131 F-rich crystals, r²SCAN+rVV10, mostly without a U, made every volume smaller than the measured one, by 6% on average. Its competing phases and elements may have used any of our builds. Put on one zero, their energies agreed within 0.13 meV per atom in nine of ten, but about one magnetic run in fifty ended in another state."}, "notes": ["DFT took every step of the relaxation. No distortion of lower symmetry was looked for, except any that an order of spins or orbitals brings, so the crystal may be unstable against one.", "The hull is built from a list of measured and predicted phases of these elements, in the same method. Most of those were relaxed by a learned potential and then loosely by DFT, which in a few left the potential's cell as it was.", "The states at the Fermi level are averaged over about 0.1 eV.", "A label such as F1 counts that element's sites, in the structure's order.", "The formation energy is relative to bcc Li, Cl₂ molecules and F₂ molecules.", "Our list of phases has no other structure of this formula, so none was compared.", "Without a U, r²SCAN+rVV10 can turn an insulating oxide or halide with moments into a metal.", "r²SCAN+rVV10 can give a metal moments that are too large, or that the real one lacks, and can choose the wrong order."], "caution": "Some of these results are doubtful; see the notes after them.", "values": {"formation_energy_eV_per_atom": -1.089, "energy_above_hull_meV_per_atom": 91, "cohesive_energy_eV_per_atom": 2.12, "band_gap_eV": 0.0, "states_at_fermi_level_per_eV_per_atom": 0.25, "unenhanced_sommerfeld_coefficient_mJ_per_K2_per_mol_of_atoms": 0.59, "density_g_per_cm3": 2.66, "volume_Å3_per_atom": 13.03, "magnetic_order": "ferromagnetic", "kind_of_order_is_decided_in_this_method": false, "net_moment_μB_per_formula_unit": 1.0, "dimensions_of_bonding": 1, "is_polar": false, "nearest_neighbours_Å": {"Cl–F": 1.68, "Li–F": 1.97}, "neighbours": {"Li": "6 F (2 at 1.97, 2 at 2.03 and 2 at 2.20 Å)", "Cl": "4 F at 1.68 to 1.86 Å", "F1": "1 Cl at 1.76 Å and 1 Li at 2.20 Å", "F2": "1 Cl at 1.86 Å and 1 Li at 2.03 Å", "F3": "1 Cl at 1.68 Å", "F4": "1 Cl at 1.80 Å and 1 Li at 1.97 Å"}, "lowest_mixture_of_other_formulas": [{"formula": "ClF3", "space_group": "Pnma", "share_of_atoms": 0.545, "formation_energy_eV_per_atom": -0.734, "structure_is_from": "the Materials Project"}, {"formula": "ClF5", "space_group": "Cmc2_1", "share_of_atoms": 0.273, "formation_energy_eV_per_atom": -0.723, "structure_is_from": "the Materials Project"}, {"formula": "LiF", "space_group": "Fm-3m", "share_of_atoms": 0.182, "formation_energy_eV_per_atom": -3.201, "structure_is_from": "the Materials Project"}], "energy_above_that_mixture_meV_per_atom": 91, "lower_form_from_a_second_start": {"space_group": "C2/m", "cell": {"a": 8.623, "b": 6.148, "c": 6.206, "beta": 121.88}, "sites": [["Li", "2a", 0, 0, 0], ["Cl", "4i", 0.277, 0, 0.7424], ["F", "4i", 0.0718, 0, 0.7572], ["F", "4i", 0.4771, 0, 0.7473], ["F", "8j", 0.2141, 0.2115, 0.2392]]}}, "structure": {"cell": {"a": 12.478, "b": 5.284, "c": 10.463, "beta": 123.81}, "sites": [["Li", "4e", 0, 0.0309, 0.25], ["Cl", "8f", 0.1343, 0.1926, 0.105], ["F", "8f", 0.1051, 0.3472, 0.2314], ["F", "8f", 0.1101, 0.108, 0.6789], ["F", "8f", 0.1358, 0.4702, 0.0281], ["F", "8f", 0.1463, 0.0211, 0.9647]], "relaxed_in": "r²SCAN+rVV10", "before_relaxation": {"source": "a calculated one from the Alexandria database", "space_group": "C2/c", "cell": {"a": 13.595, "b": 6.138, "c": 10.739, "beta": 128.3}, "sites": [["Li", "4e", 0, 0.095, 0.25], ["Cl", "8f", 0.123, 0.1942, 0.0789], ["F", "8f", 0.1026, 0.2853, 0.2235], ["F", "8f", 0.1215, 0.0847, 0.6339], ["F", "8f", 0.1253, 0.4597, 0.0286], ["F", "8f", 0.131, 0.0927, 0.9262]]}}, "notes_on_the_results": {"notes": ["The crystal's relaxation moved far from the starting structure.", "Through its 6 F, Li shares edges with 2 Cl, and corners with 2 Cl. Through its 4 F, Cl shares an edge with 1 Li, and a corner with 1 Li.", "The strongest bonds, judged by their lengths, form chains, and the shortest contact between those is F–F at 2.68 Å.", "Started from a learned potential's guess instead, DFT relaxes the crystal into another form, with space group C2/m and 12.70 Å³ per atom, which is 23 meV per atom lower, and which the energy above the hull doesn't count. That form is ferromagnetic, with moments of up to 0.12 μB within atomic spheres.", "Neighbours in that form: Li has 6 F (2 at 1.91 and 4 at 2.10 Å) [LiF₆ octahedron, uneven bonds, angles 77 to 103°]. Cl has 4 F (1 at 1.71, 2 at 1.78 and 1 at 1.82 Å). F1 has 1 Cl at 1.82 Å and 1 Li at 1.91 Å. F2 has 1 Cl at 1.71 Å. F3 has 1 Cl at 1.78 Å and 1 Li at 2.10 Å.", "In that form the strongest bonds, judged by their lengths, form layers, and the shortest contact between those is F–F at 2.75 Å.", "The other values and the later notes are of the crystal, and not of that form.", "The magnetic order is undecided, since a rougher run with opposed spins, which are slight within the atomic spheres, ended near or below parallel spins and wasn't followed up.", "Its Fermi level lies about 0.4 eV below a gap of about 3.7 eV, with 2 holes between them for every 22 atoms."]}, "run_times": {"relaxation_and_ground_state": ["The learned potential PET-MAD, first guess at the structure, which DFT may not use (22 atoms): 22 s on 4 vCPUs (AMD EPYC).", "r²SCAN+rVV10 single point, 18 runs: from 5 s (22 atoms, 72 k-points, light settings) to 21 s (44 atoms, 36 k-points, spin-polarised, light settings) on 16 vCPUs (Intel Xeon), summing to 4.2 min.", "r²SCAN+rVV10 relaxation, 12 runs (22 atoms): from 11 s (60 k-points, spin-polarised, 2 steps) to 1.7 min (128 k-points, spin-polarised, 17 steps) on 16 vCPUs (Intel Xeon), summing to 8.1 min.", "r²SCAN+rVV10 single point with band energies, 2 runs (22 atoms, 320 k-points, spin-polarised): 55 s (bands at 14 k-points) and 72 s (bands at 241 k-points) on 16 vCPUs (Intel Xeon).", "Together these used 3.9 vCPU-hours."]}}